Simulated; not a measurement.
{"formula": "I", "space_group": "Cmce", "property": "the electronic and static permittivities, Born charges and optical vibrations at Γ", "method": {"name": "the dielectric response, starting from the crystal as relaxed in PBE+D3", "program": "our DFT code", "run_in": "PBE+D3", "as_run": ["Our DFT code calculated the response to a field and the vibrations at Γ by perturbation theory in PBE+D3, for the relaxed crystal."], "by_quantity": ["birefringence: PBE+D3, of the electrons alone, at long wavelengths; in size", "refractive index: PBE+D3, of the electrons alone, at long wavelengths"], "in_general": "Perturbation theory gives the electronic permittivity and, except in most magnets, the Born charges. Where it can't take the ground state's functional, another stands in. Harmonic vibrations give the ions' part. Against measurements, r²SCAN's electronic permittivity was typically 5% off (HSE06's 2%), at worst 31% high or 66% low, and the top frequency 3%. Across 120 crystals, r²SCAN's static permittivity was typically 4% off below 20, and 21% above. Our DFT code gives the electrons' response and force constants. A repeat uses VASP. Our own scripts take slopes where runs give only forces or Berry phases, impose symmetry and sum rules, find the modes, and apply Gonze and Lee's formulas.", "caveats": ["In our tests r²SCAN's ε∞ was 7% above measurement in GaAs, but 29% in Cu₂O, whose band edge has d states."]}, "notes": ["Our DFT code calculated the response to a field and the vibrations at Γ by perturbation theory in PBE+D3, for the relaxed crystal."], "caution": "Some of these results are doubtful; see the notes after them.", "structure": {"cell": {"a": 7.347, "b": 4.484, "c": 9.647}, "sites": [["I", "8f", 0, 0.1714, 0.1224]], "relaxed_in": "PBE+D3", "starting_structure": "a measured one from the Crystallography Open Database"}, "values": {"electronic_permittivity": 15.13, "static_permittivity": null, "refractive_index": 3.889, "birefringence": 3.454, "lowest_optical_vibration_at_Γ_in_cm⁻¹": -37, "highest_vibration_at_Γ_without_the_longitudinal_shift_in_cm⁻¹": 164, "highest_vibration_at_Γ_with_the_longitudinal_shift_in_cm⁻¹": 164}, "notes_on_the_results": {"notes": ["Electronic permittivity ε∞, with the ions held: 3.45 along a, 13.70 along b and 28.22 along c, with a mean of 15.13. Well below the gap and above the vibrations, the mean gives a refractive index of 3.889, and the birefringence is 3.454. Light that passes straight through the layers has indices of 3.702 and 5.312, which differ by 1.610. In PBE+D3, whose gaps are usually too narrow, the least direct gap is only 1.13 eV, so the index and the figures that follow from it may be too large. In our tests r²SCAN's ε∞ was 7% above measurement in GaAs, but 29% in Cu₂O, whose band edge has d states.", "Born charges in e, as means over directions: I 0.00 (principal values −2.86, 0.00 and +2.86).", "The static permittivity is too unsure to count as a result. A vibration at Γ is imaginary, at 37i cm⁻¹, so in PBE+D3 the crystal would distort, unless zero-point motion or heat holds it. The ions' response holds only at a minimum. Moving the atoms along the vibration at 37i cm⁻¹ would lower the space group to Cmc2_1. From the electrons and the real vibrations alone, the static permittivity would be 3.45 along a, 20.6 along b and 28.2 along c, with a mean of 17.4.", "Optical vibrations at Γ, without the longitudinal shift, in cm⁻¹: 37i*, 34, 40, 64, 74*, 82, 93, 154, 164. Those marked * are infrared-active. With the field that a long polar wave brings, the polar vibrations reach 90 cm⁻¹ at most, so the highest frequency is still the 164 of one that isn't polar."], "on_the_method": {"caveats": ["In PBE+D3, whose gaps are usually too narrow, the least direct gap is only 1.13 eV, so the index and the figures that follow from it may be too large.", "The static permittivity is too unsure to count as a result. A vibration at Γ is imaginary, at 37i cm⁻¹, so in PBE+D3 the crystal would distort, unless zero-point motion or heat holds it."]}}, "run_times": {"this_calculation": ["Our DFT code, PBE+D3 DFPT Γ-point phonons, permittivity and Born charges with their ground state (4 atoms, 180 k-points, 320-point k-mesh for the field's response in a reduced basis): 5.0 min on 16 vCPUs (Intel Xeon).", "Our DFT code, PBE+D3 DFPT Γ-point phonons with their ground state (4 atoms, 576 k-points): 43 s on 16 vCPUs (AMD EPYC).", "Together these used 91 vCPU-minutes."]}}